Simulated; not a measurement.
{"formula": "CoNiAl2", "space_group": "P4/mmm", "property": "surface energy and work function", "of": {"face": "(0 0 1)", "terminations": ["Ni, with Al at 1.44 Å beneath it as cut", "Al, with Co at 1.38 Å beneath it as cut"]}, "method": {"name": "r²SCAN on a slab", "program": "dft", "known_error": "In our r²SCAN tests on four faces of Fe and Ni, work functions were 0.25 to 1.0 eV too low, and Fe's mean surface energy matched measurement; other magnets' are untested."}, "notes": ["The slab was started in the crystal's magnetic order, and no other was tried at the face.", "The surface stress is rough: in our test on one face of a metal, it went from 0.8 to 1.9 N/m with the mesh and the thickness.", "The moments are sizes, for each element's outermost atoms, however deep those lie. Each is within a sphere whose radius is about 0.4 of its atom's shortest bond, so a change in that bond at the face changes the value by that alone.", "The cut breaks 48.6 Ni–Al (2.49 Å), 12.2 Al–Al (2.88 Å) and 12.2 Co–Ni (2.82 Å) bonds per nm², for the two new faces together.", "The slab's two sides differ, so its energy and stress are their means, and any pair of numbers is in the order of the terminations.", "The slab is bare and stoichiometric. A learned potential (PET-OMat) chose its cut and starting positions, from which r²SCAN relaxed it, with its middle held. A reconstruction may have been missed, and no other thickness was tried.", "The remaining notes are on the crystal's structure and ground state.", "r²SCAN can give a metal moments that are too large, or that the real one lacks, and can choose the wrong order."], "values": {"mean_surface_energy_J_per_m2": 2.52, "work_function_eV": [4.28, 3.51], "mean_tensile_surface_stress_averaged_over_directions_N_per_m": 1.7, "outer_atoms_move_out_from_slab_middle_A": [{"Ni": -0.1}, {"Al": -0.04}], "moment_within_spheres_of_topmost_atoms_μB": [{"Co": 0.81}, {"Co": 0.89}], "their_moment_within_spheres_in_the_crystal_μB": [{"Co": 0.77}, {"Co": 0.77}]}, "structure": {"cell": {"a": 2.869, "c": 5.641}, "sites": [["Co", "1a", 0, 0, 0], ["Ni", "1b", 0, 0, 0.5], ["Al", "2h", 0.5, 0.5, 0.2446]], "relaxed_in": "r²SCAN", "starting_structure": "a calculated one from the Materials Project", "slab": {"atoms": 12, "thickness_A": 16.9, "surface_cell": {"a": 2.87, "b": 2.87, "gamma": 90.0}}}, "ground_state": {"method": "r²SCAN", "program": "dft", "energy_above_hull_meV_per_atom": 0, "magnetic_order": "ferromagnetic"}, "notes_on_the_results": {"notes": ["Another cut of this face gives 2.61 J/m²."]}, "run_times": {"this_property": ["The learned potential PET-OMat, first guess at the structure, which DFT may not use (4 atoms): 13 s on 4 vCPUs (Intel Xeon).", "The learned potential PET-OMat, screening and relaxations of candidate slabs, 3 runs (at most 96 atoms): from 23 s (1 face) to 2.1 min (14 faces) on 16 vCPUs (AMD EPYC), summing to 2.9 min.", "r²SCAN relaxation in a fixed cell, 5 runs (spin-polarised, cell with vacuum): from 20 s (12 atoms, 169 k-points, 5 steps) to 44 s (24 atoms, 65 k-points, 5 steps) on 16 vCPUs (AMD EPYC), summing to 2.6 min.", "r²SCAN single point, 6 runs (spin-polarised): from 18 s (12 atoms, 361 k-points, cell with vacuum) to 46 s (24 atoms, 190 k-points, cell with vacuum) on 16 vCPUs (AMD EPYC), summing to 3.4 min.", "r²SCAN single point, 3 runs (4 atoms, spin-polarised): from 20 s (4,332 k-points) to 50 s (4,389 k-points) on 4 vCPUs (AMD EPYC), summing to 1.7 min.", "Together these used 2.5 vCPU-hours.", "These runs were for 5 cuts of its faces together."]}}